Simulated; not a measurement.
{"series": "Loss of a proton from Ge(IV) with n × oxalate, at a net charge of 0", "what_changes": "the number of ligands, n", "about": "These values are gathered from the members' own records, and the series may have further members that aren't given here. A pair of members is compared in the methods that have both. The methods disagree on it if two put it in opposite orders, each by more than any stated margin, and it's otherwise too close to tell if one is within that margin. Signs are counted likewise. A percentage is null where the mean size is within the margin. Agreement between methods doesn't show that they're right.", "quantities": [{"quantity": "pKa, with 12 outer waters", "methods_and_checks": ["Single points in def2-TZVPD and SMD water, with any CCSD(T) in a local approximation (DLPNO) and near its basis limit, on B3LYP-D4's structures and vibrations of the lowest forms that a learned potential proposed, at 25 °C. Any CCSD(T) has ωB97M-V's outer waters. All methods share their arrangements, which scatter by about 6 kJ/mol a solute, so small differences between members may be chance. Against 183 pKa values of complexes and oxoacids that were measured, or follow from measured constants, ωB97M-V's values with 12 outer waters were 1.6 powers of ten off on average (26% of their mean size), with a mean error of −0.3. The other methods' average misses were: PBE0-D3(BJ) 2.2, r²SCAN-D4 2.6, CCSD(T) 2.1 (on 81). Between like-charged cases that differ only in the ion or the ligand, the 1548 changes were off by 55% of their measured mean size, and 90% of the 1221 of a power of ten or more had the right sign. Within one oxidation state, the 563 changes were off by 80% of their measured mean size, and 85% of the 362 of a power of ten or more had the right sign. The check of ωB97M-V, whose marks were 2 powers of ten, 50% and 85%, was missed. "], "members": [{"member": "n = 1", "note": "[Ge(C₂O₄)(OH)₂(H₂O)₂] ⇌ [Ge(C₂O₄)(OH)₃(H₂O)]⁻ + H⁺.", "ωB97M-V": 1.4, "PBE0-D3(BJ)": 1.0, "r²SCAN-D4": 0.3, "CCSD(T)": 2.0}, {"member": "n = 2", "note": "[Ge(C₂O₄)₂(H₂O)₂] ⇌ [Ge(C₂O₄)₂(OH)(H₂O)]⁻ + H⁺.", "ωB97M-V": 2.1, "PBE0-D3(BJ)": 1.9, "r²SCAN-D4": 2.2, "CCSD(T)": 3.3}], "agreement": {"margin": 0.5, "all methods": {"on_each_member's_sign": {"agree": 1, "disagree": 0, "too_close_to_tell": 1}, "on_each_pair's_order": {"agree": 1, "disagree": 0}}, "PBE0-D3(BJ) against ωB97M-V": {"on_each_member's_sign": {"agree": 2, "disagree": 0}, "on_each_pair's_order": {"agree": 1, "disagree": 0}, "mean_difference": -0.3, "mean_absolute_difference_as_percent_of_the_mean_size": 17.1, "mean_absolute_difference_in_changes_between_members_as_percent_of_their_mean_size": 28.6}, "r²SCAN-D4 against ωB97M-V": {"on_each_member's_sign": {"agree": 1, "disagree": 0, "too_close_to_tell": 1}, "on_each_pair's_order": {"agree": 1, "disagree": 0}, "mean_difference": -0.5, "mean_absolute_difference_as_percent_of_the_mean_size": 34.3, "mean_absolute_difference_in_changes_between_members_as_percent_of_their_mean_size": 171.4}, "CCSD(T) against ωB97M-V": {"on_each_member's_sign": {"agree": 2, "disagree": 0}, "on_each_pair's_order": {"agree": 1, "disagree": 0}, "mean_difference": 0.9, "mean_absolute_difference_as_percent_of_the_mean_size": 51.4, "mean_absolute_difference_in_changes_between_members_as_percent_of_their_mean_size": 85.7}}}, {"quantity": "pKa, with no outer waters", "methods_and_checks": ["Single points in def2-TZVPD and SMD water, with any CCSD(T) in a local approximation (DLPNO) and near its basis limit, on B3LYP-D4's structures and vibrations of the lowest forms that a learned potential proposed, at 25 °C. Each species' form was chosen by ωB97M-V, allowing for outer waters, and so needn't be its lowest without them, or in another method. Against 184 pKa values of complexes and oxoacids that were measured, or follow from measured constants, ωB97M-V's values with no outer waters were 3.7 powers of ten off on average (61% of their mean size), with a mean error of −1.6. The other methods' average misses were: PBE0-D3(BJ) 3.7, r²SCAN-D4 3.6, LC-ωPBE-D3(BJ) 3.8, CCSD(T) 4.3 (on 98). Between like-charged cases that differ only in the ion or the ligand, the 1583 changes were off by 91% of their measured mean size, and 87% of the 1256 of a power of ten or more had the right sign. Within one oxidation state, the 564 changes were off by 118% of their measured mean size, and 85% of the 363 of a power of ten or more had the right sign. The check of ωB97M-V, whose marks were 2 powers of ten, 50% and 85%, was missed. "], "members": [{"member": "n = 1", "note": "[Ge(C₂O₄)(OH)₂(H₂O)₂] ⇌ [Ge(C₂O₄)(OH)₃(H₂O)]⁻ + H⁺.", "ωB97M-V": -4.6, "PBE0-D3(BJ)": -2.0, "r²SCAN-D4": -3.0, "LC-ωPBE-D3(BJ)": -2.0, "CCSD(T)": -2.3}, {"member": "n = 2", "note": "[Ge(C₂O₄)₂(H₂O)₂] ⇌ [Ge(C₂O₄)₂(OH)(H₂O)]⁻ + H⁺.", "ωB97M-V": -10.3, "PBE0-D3(BJ)": -7.7, "r²SCAN-D4": -8.8, "LC-ωPBE-D3(BJ)": -7.6, "CCSD(T)": -7.5}], "agreement": {"margin": 0.5, "all methods": {"on_each_member's_sign": {"agree": 2, "disagree": 0}, "on_each_pair's_order": {"agree": 1, "disagree": 0}}, "PBE0-D3(BJ) against ωB97M-V": {"on_each_member's_sign": {"agree": 2, "disagree": 0}, "on_each_pair's_order": {"agree": 1, "disagree": 0}, "mean_difference": 2.6, "mean_absolute_difference_as_percent_of_the_mean_size": 34.9, "mean_absolute_difference_in_changes_between_members_as_percent_of_their_mean_size": 0.0}, "r²SCAN-D4 against ωB97M-V": {"on_each_member's_sign": {"agree": 2, "disagree": 0}, "on_each_pair's_order": {"agree": 1, "disagree": 0}, "mean_difference": 1.55, "mean_absolute_difference_as_percent_of_the_mean_size": 20.8, "mean_absolute_difference_in_changes_between_members_as_percent_of_their_mean_size": 1.8}, "LC-ωPBE-D3(BJ) against ωB97M-V": {"on_each_member's_sign": {"agree": 2, "disagree": 0}, "on_each_pair's_order": {"agree": 1, "disagree": 0}, "mean_difference": 2.65, "mean_absolute_difference_as_percent_of_the_mean_size": 35.6, "mean_absolute_difference_in_changes_between_members_as_percent_of_their_mean_size": 1.8}, "CCSD(T) against ωB97M-V": {"on_each_member's_sign": {"agree": 2, "disagree": 0}, "on_each_pair's_order": {"agree": 1, "disagree": 0}, "mean_difference": 2.55, "mean_absolute_difference_as_percent_of_the_mean_size": 34.2, "mean_absolute_difference_in_changes_between_members_as_percent_of_their_mean_size": 8.8}}}]}